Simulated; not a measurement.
{"formula": "Ba6AgO2", "space_group": "C2/c", "property": "band gap", "method": {"name": "HSE06, without phonons or spin–orbit coupling", "program": "dft", "known_error": "In our tests HSE06 closed several narrow gaps, of up to 0.3 eV, and an optical one of 0.75 eV. A zero can also be false where the real crystal has a lower symmetry."}, "notes": ["The calculation keeps the crystal's symmetry, so it could miss a gap that needs orbitals or charges to order, or atoms to pair.", "The remaining notes are on the crystal's structure and ground state.", "r²SCAN+rVV10 can give a metal moments that are too large, or that the real one lacks, and can choose the wrong order."], "caution": "Some of these results are doubtful; see the notes after them.", "values": {"band_gap_eV": 0.0}, "structure": {"cell": {"a": 15.276, "b": 14.128, "c": 7.7, "beta": 104.53}, "sites": [["Ba", "8f", 0.1236, 0.2202, 0.1203], ["Ba", "8f", 0.1307, 0.4116, 0.6608], ["Ba", "8f", 0.153, 0.0618, 0.5739], ["Ag", "4e", 0, 0.3992, 0.25], ["O", "8f", 0.2022, 0.0793, 0.2798]], "relaxed_in": "r²SCAN+rVV10", "starting_structure": "a calculated one from the Alexandria database"}, "ground_state": {"method": "r²SCAN+rVV10", "program": "dft", "energy_above_hull_meV_per_atom": 55, "band_gap_eV": 0.0, "magnetic_order": "ferromagnetic", "kind_of_order_is_decided_in_this_method": false}, "notes_on_the_results": {"notes": ["HSE06 loses the moments that r²SCAN+rVV10 has, so its result is for a state without any.", "HSE06's result is from a start with a U on the d or f orbitals (but none in the result), which ends 1 meV per atom below the usual start, with no atom moved.", "The remaining notes are on the crystal's structure and ground state.", "The magnetic order is undecided, since a rougher run with opposed spins, which are slight within the atomic spheres, ended near or below parallel spins and wasn't followed up.", "A distortion to a lower symmetry shifts atoms by up to 0.02 Å, which is averaged out in the structure that is given."]}, "run_times": {"this_property": ["HSE06 single point with band energies, 2 runs (18 atoms, 12 k-points, bands at 12 k-points, spin-polarised): 2.7 to 3.4 min each on 32 vCPUs (AMD EPYC).", "PBEsol+U single point (18 atoms, 3 k-points, spin-polarised): 17 s on 4 vCPUs (AMD EPYC).", "HSE06 single point (18 atoms, 12 k-points, spin-polarised): 2.6 min on 32 vCPUs (AMD EPYC).", "Together these used 4.7 vCPU-hours."]}}